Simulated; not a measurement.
{"formula": "Sr3Fe2ScO9", "space_group": "P-3m1", "property": "plasma frequency and Fermi velocity", "method": {"name": "r²SCAN+U (U = 2.5 eV on Fe)", "program": "The DFT code and BoltzTraP2 26.3.1", "known_error": "In our tests on 28 metals, its plasma frequencies missed the measured ones by 13% in the median and were mostly too high, most of all in the magnets Fe and FeSn, at 1.7 and 2.6 times the measured."}, "notes": ["BoltzTraP2 interpolated the bands from 131 irreducible k-points. The sums over the Fermi surface are at 300 K, without spin–orbit coupling. The plasma frequency is Drude's, unscreened. All electrons are taken to have one mean free path λ, which isn't calculated. Correlations that make electrons heavier are left out.", "These figures depend on the U, and this method can leave a real Mott insulator metallic.", "These are the figures of the magnetic order that is given, and can change much with that order.", "The remaining notes are on the crystal's structure and ground state.", "r²SCAN+U can choose the wrong magnetic order, or give one to a crystal that really has none."], "caution": "The crystal's structure or ground state is in some doubt; see the notes after the results.", "values": {"plasma_frequency_eV": 2.22, "rms_fermi_velocity_1e5_m_per_s": 3.88, "resistivity_times_mean_free_path_1e-16_ohm_m2": 41.1, "lowest_plasma_frequency_eV": 2.2, "highest_plasma_frequency_eV": 2.23, "resistivity_times_mean_free_path_along_best_axis_1e-16_ohm_m2": 40.7, "resistivity_times_mean_free_path_along_worst_axis_1e-16_ohm_m2": 41.9, "spin_polarisation_of_current_percent": 99}, "structure": {"cell": {"a": 5.511, "c": 6.757}, "sites": [["Sr", "1a", 0, 0, 0], ["Sr", "2d", "1/3", "2/3", 0.3266], ["Fe", "2d", "1/3", "2/3", 0.8346], ["Sc", "1b", 0, 0, 0.5], ["O", "3e", 0.5, 0, 0], ["O", "6i", 0.1734, 0.8266, 0.678]], "relaxed_in": "r²SCAN+U (U = 2.5 eV on Fe)", "starting_structure": "a calculated one from the Alexandria database"}, "ground_state": {"method": "r²SCAN+U", "program": "dft", "energy_above_hull_meV_per_atom": 25, "magnetic_order": "ferromagnetic"}, "notes_on_the_results": {"notes": ["The plasma frequency is 2.23 eV in the ab plane and 2.20 along c, with a root mean square of 2.22.", "The resistivity times λ is 40.7 × 10⁻¹⁶ Ω m² in the ab plane and 41.9 along c, with a harmonic mean of 41.1.", "The mean plasma frequency is 2.21 eV for the majority spin and 0.17 eV for the minority spin, which add in squares. In these sums the two spins have 0.13 and 0.02 states per eV and atom, with root-mean-square velocities of 4.10 and 0.87 × 10⁵ m/s. With one relaxation time, the current's spin polarisation is 99%, in favour of the majority spin.", "The remaining notes are on the crystal's structure and ground state.", "The Fe ions lie on a symmetry axis and, by a rough count from the net moment, may have their d level partly filled, and no run started from a Jahn–Teller distortion that alternates from ion to ion. So r²SCAN+U could have missed a gap that needs such a distortion, or an order of the orbitals or charges.", "The crystal comes out as a metal with its U, which suits insulators: a U favours moments, and an order of charges or orbitals that would open a gap can be missed."]}, "run_times": {"this_property": ["r²SCAN+U single point with band energies, 3 runs (15 atoms, 1,152 k-points, spin-polarised): from 27 s (bands at 60 k-points) to 46 s (bands at 320 k-points) on 16 vCPUs (AMD EPYC), summing to 1.7 min.", "BoltzTraP2, band interpolation and Boltzmann transport, 2 runs (15 atoms, 9 bands): 3 s (60 irreducible k-points) and 3 s (131 irreducible k-points) on 4 vCPUs (AMD EPYC).", "Together these used 28 vCPU-minutes."]}}